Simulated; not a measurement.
{"formula": "KAgZrTe3", "space_group": "P2_1/m", "property": "Bader charges", "method": {"name": "r²SCAN+rVV10, with Bader's analysis of the density", "program": "our DFT code", "known_error": "In our tests on over 100 crystals, our DFT code's and VASP's mean charges of an element differed by 0.01 e in the median, and by about 0.3 e at most, in perchlorates, where our DFT code's match a calculation with all the electrons."}, "notes": ["Sites are numbered by element in the order of the structure's list, and are given only where an element's atoms differ by 0.05 e or more.", "A Bader charge is not an oxidation state: in a salt it's usually smaller, and in an alloy it also counts how the atoms share the space.", "Our own script averages the atoms' charges, and gives any maximum of the density on a bond between two like atoms of a non-metal or metalloid to those atoms.", "The values leave out spin–orbit coupling.", "The remaining notes are on the crystal's structure and ground state.", "The ground state's two gaps alone don't show whether spin–orbit coupling has inverted the bands.", "r²SCAN+rVV10 puts Cu's and Ag's filled d levels too high, so such a compound's gap is typically 0.6 to 1.1 eV too narrow, and can close.", "With spin–orbit coupling a gap in r²SCAN+rVV10 is usually too narrow, unless the bands are inverted, so it needn't be nearer the real one than the gap without."], "values": {"mean_charges_e": {"K": 0.8, "Ag": 0.02, "Zr": 1.81, "Te": -0.88}, "charges_of_unlike_sites_e": {"Te1": -0.87, "Te2": -0.74, "Te3": -1.03}, "mean_basin_volumes_Å3": {"K": 21.7, "Ag": 21.3, "Zr": 15.1, "Te": 41.8}}, "structure": {"cell": {"a": 8.611, "b": 4.209, "c": 10.765, "beta": 109.82}, "sites": [["K", "2e", 0.2405, 0.25, 0.2052], ["Ag", "2e", 0.4255, 0.25, 0.8999], ["Zr", "2e", 0.803, 0.25, 0.3317], ["Te", "2e", 0.4184, 0.25, 0.6407], ["Te", "2e", 0.7739, 0.25, 0.0603], ["Te", "2e", 0.9424, 0.25, 0.6268]], "relaxed_in": "r²SCAN+rVV10", "starting_structure": "a calculated one, made by putting other elements into a structure from the Materials Project or the Crystallography Open Database and relaxing it with the learned potential PET-OMat"}, "ground_state": {"method": "r²SCAN+rVV10", "program": "our DFT code", "energy_above_hull_meV_per_atom": 0, "magnetic_order": "none"}, "run_times": {"this_property": ["Our DFT code, r²SCAN+rVV10 single point with Bader charges (12 atoms, 120 k-points): 17 s on 16 vCPUs (AMD EPYC)."]}}